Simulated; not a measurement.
{"formula": "VMoSe4", "space_group": "P-6m2", "property": "relaxed structure and formation energy", "method": {"name": "r²SCAN+rVV10", "program": "our DFT code", "known_error": "On layered crystals in our tests, it missed measured formation enthalpies by 0.08 eV per atom and volumes by 1.9% on average. Its competing phases and elements may have used any of our builds. Put on one zero, their energies agreed within 0.13 meV per atom in nine of ten, but about one magnetic run in fifty ended in another state."}, "notes": ["The hull is built from a list of measured and predicted phases of these elements, in the same method. Most of those were relaxed by a learned potential and then loosely by DFT, which in a few left the potential's cell as it was.", "In our tests the cohesive energies of 22 transition metals missed by 0.4 eV per atom on average, and a compound carries its elements' errors in proportion.", "A label such as Se1 counts that element's sites, in the structure's order.", "Through its 6 Se, V shares edges with 6 V. Through its 6 Se, Mo shares edges with 6 Mo.", "The formation energy is relative to bcc V, bcc Mo and trigonal Se.", "Our list of phases has no other structure of this formula, so none was compared.", "r²SCAN+rVV10 can choose the wrong magnetic order, or give one to a crystal that really has none."], "caution": "Some of these results are doubtful; see the notes after them.", "values": {"formation_energy_eV_per_atom": -0.802, "energy_above_hull_meV_per_atom": 3, "cohesive_energy_eV_per_atom": 4.43, "band_gap_eV": 0.1, "gap_is_direct": false, "least_direct_gap_eV": 0.42, "density_g_per_cm3": 6.22, "volume_Å3_per_atom": 20.61, "magnetic_order": "ferromagnetic", "kind_of_order_is_decided_in_this_method": false, "net_moment_μB_per_formula_unit": 1.0, "dimensions_of_bonding": 2, "is_polar": false, "nearest_neighbours_Å": {"V–Se": 2.49, "Mo–Se": 2.53}, "neighbours": {"V": "6 Se at 2.49 Å and 6 V at 3.32 Å [VSe₆ trigonal prism]", "Mo": "6 Se at 2.53 Å and 6 Mo at 3.32 Å [MoSe₆ trigonal prism]", "Se1": "3 Mo at 2.53 Å", "Se2": "3 V at 2.49 Å"}, "lowest_mixture_of_other_formulas": [{"formula": "MoSe2", "space_group": "R3m", "share_of_atoms": 0.5, "formation_energy_eV_per_atom": -0.754, "structure_is_from": "the Materials Project"}, {"formula": "V5Se8", "space_group": "C2/m", "share_of_atoms": 0.374, "formation_energy_eV_per_atom": -0.987, "structure_is_from": "the Materials Project"}, {"formula": "V2Se9", "space_group": "C2/c", "share_of_atoms": 0.126, "formation_energy_eV_per_atom": -0.471, "structure_is_from": "the Materials Project"}], "energy_above_that_mixture_meV_per_atom": 3}, "structure": {"cell": {"a": 3.318, "c": 12.968}, "sites": [["V", "1a", 0, 0, 0], ["Mo", "1d", "1/3", "2/3", 0.5], ["Se", "2g", 0, 0, 0.3725], ["Se", "2h", "1/3", "2/3", 0.1223]], "relaxed_in": "r²SCAN+rVV10", "before_relaxation": {"source": "a calculated one from the Open Quantum Materials Database", "space_group": "P-6m2", "cell": {"a": 3.323, "c": 13.31}, "sites": [["V", "1a", 0, 0, 0], ["Mo", "1d", "1/3", "2/3", 0.5], ["Se", "2g", 0, 0, 0.3742], ["Se", "2h", "1/3", "2/3", 0.1201]]}}, "repeats": [{"of": "relaxation and ground state", "report": ["VASP relaxed VMoSe₄ again in r²SCAN+rVV10, from our DFT code's structure but with its own starting spins, with VASP's own PAW files and energies of the elements. Our DFT code's values are in brackets.", "It has space group P-6m2, with a = 3.320 Å (3.318 Å), c = 12.986 Å (12.968 Å), and no atom shifted by more than 0.002 Å within the cell.", "Formation energy: −0.801 eV per atom (−0.802).", "Volume: 20.66 Å³ per atom (20.61).", "Gap: 0.11 eV (0.10).", "Net moment: 1.00 μB per formula unit (1.00).", "Largest site moment: 1.03 μB (1.03).", "Magnetism: undecided, since the lowest states are too close to rank with confidence. One has opposed spins and no net moment, and the results here are for another, which is ferromagnetic, with a net moment of 1.00 μB per formula unit (μ₀M = 0.094 T). The moments within atomic spheres, whose radii are about 0.4 of each atom's shortest bond and so grow with it, are V 1.03, Se2 −0.09 μB.", "No state is clearly lower than this one, of those found from eight collinear starts. On the structure relaxed from parallel spins, rougher runs with fewer k-points give the states these energies in meV per V, by the share of V–V pairs that are opposed: none at 3.32 Å and half at 12.98 Å, −0.2; none at 3.32 Å and all at 12.98 Å, −0.1; parallel, 0; 1/3 at 3.32 Å and none at 12.98 Å (0.5 to 1.1 μB on V), +44. With each relaxed and with the full k-points, the best other state lies 0.3 meV per V lower. That is within these runs' error, and here parallel spins are shown. The list leaves out further states, from +109 up."], "run_times": {"this_calculation": ["The learned potential PET-OMat, finite-difference Hessian to precondition DFT's relaxation, 3 runs: from 10 s (6 atoms) to 15 s (24 atoms) on 4 vCPUs (AMD EPYC), summing to 35 s."]}}], "notes_on_the_results": {"notes": ["DFT reaches this structure both by itself and after a learned potential has taken the relaxation's first steps. No distortion of lower symmetry was looked for, except any that an order of spins or orbitals brings, so the crystal may be unstable against one.", "The strongest bonds, judged by their lengths, form layers, and the shortest contact between those is Se–Se at 3.77 Å.", "The magnetic order is undecided, since the lowest states are too close to rank with confidence.", "The band gap runs from the top of the valence bands at A in the majority spin to the bottom of the conduction bands at a point near k = (0.43, 0, 0) in the other. The least direct gap within one spin lies at K. Here k is in the reciprocal axes of the conventional cell.", "Calculated moments can open a gap as narrow as this crystal's in one that is really a metal, as r²SCAN's do in TaSe₂, though a real gap may also be wider."]}, "run_times": {"relaxation_and_ground_state": ["The learned potential PET-OMat, first guess at the structure, which DFT may not use (6 atoms): 8 s on 4 vCPUs (Intel Xeon).", "Our DFT code, r²SCAN+rVV10 single point, 11 runs: from 5 s (6 atoms, 243 k-points, light settings) to 25 s (12 atoms, 162 k-points, spin-polarised, light settings) on 4 vCPUs (AMD EPYC), summing to 2.6 min.", "Our DFT code, r²SCAN+rVV10 single point, 5 runs (spin-polarised, light settings): from 16 s (12 atoms, 150 k-points) to 39 s (24 atoms, 108 k-points) on 16 vCPUs (AMD EPYC), summing to 2.3 min.", "Our DFT code, r²SCAN+rVV10 relaxation, 2 runs (6 atoms, spin-polarised): 20 s (98 k-points, 5 steps) and 34 s (162 k-points, 8 steps) on 4 vCPUs (AMD EPYC).", "Our DFT code, r²SCAN+rVV10 relaxation, 4 runs (spin-polarised): from 7 s (6 atoms, 243 k-points, 2 steps) to 17 s (12 atoms, 242 k-points, 2 steps) on 16 vCPUs (AMD EPYC), summing to 48 s.", "Our DFT code, r²SCAN+rVV10 single point with band energies (6 atoms, 484 k-points, bands at 110 k-points, spin-polarised): 12 s on 16 vCPUs (AMD EPYC).", "Our DFT code, r²SCAN+rVV10 single point with band energies (6 atoms, 484 k-points, bands at 28 k-points, spin-polarised): 22 s on 4 vCPUs (AMD EPYC).", "Together these used 69 vCPU-minutes."]}}